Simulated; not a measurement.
{"formula": "GaSe2", "space_group": "P1", "property": "piezoelectric response", "method": {"name": "r²SCAN+rVV10, from the Berry phases and stresses of strained cells, the Born charges and the vibrations at Γ, at 0 K, with the response to a field in r²SCAN", "program": "dft", "known_error": "In our tests of r²SCAN on three crystals like wurtzite, d₃₃ was 2 to 20% from the measured one, and a soft crystal's coefficients, or those whose electrons' and atoms' parts largely cancel, can be much further off."}, "notes": ["The coefficients are the independent ones of one domain, in Voigt's notation, with x along a and y in the plane of a and b. e is for a held strain, and d for a free crystal. Both change sign in the inverted crystal."], "caution": "Some of these results are doubtful; see the notes after them.", "structure": {"cell": {"a": 3.849, "b": 6.041, "c": 6.901, "alpha": 69.54, "beta": 87.06, "gamma": 81.91}, "sites": [["Ga", "1a", 0, 0, 0], ["Ga", "1a", 0.324, 0.582, 0.739], ["Se", "1a", 0.1234, 0.9949, 0.6667], ["Se", "1a", 0.4014, 0.4863, 0.4292], ["Se", "1a", 0.4973, 0.8919, 0.2387], ["Se", "1a", 0.8427, 0.4184, 0.9709]], "relaxed_in": "r²SCAN+rVV10", "starting_structure": "a calculated one from the Alexandria database"}, "values": {"largest_longitudinal_e_C_per_m2": 1.43, "largest_longitudinal_d_pC_per_N": 31.6, "largest_shear_d_pC_per_N": 37.0, "size_of_hydrostatic_d_pC_per_N": 29.7, "largest_longitudinal_g_mV_m_per_N": 196, "largest_thickness_coupling_k2_percent": 17.4, "largest_shear_thickness_coupling_k2_percent": 9.7, "largest_clamped_film_e31f_C_per_m2": 0.69, "largest_harvesting_figure_GPa": 4.2, "e_C_per_m2": {"e11": -0.07, "e12": 0.17, "e13": 0.01, "e14": 0.03, "e15": -0.08, "e16": 0.14, "e21": 0.33, "e22": 0.96, "e23": 0.24, "e24": -0.32, "e25": -0.22, "e26": 0.25, "e31": -0.16, "e32": -0.68, "e33": -0.33, "e34": 0.21, "e35": 0.08, "e36": -0.16}, "d_pC_per_N": {"d11": -0.2, "d12": 6.4, "d13": -1.7, "d14": 5.7, "d15": 1.1, "d16": 13.7, "d21": 2.9, "d22": 22.2, "d23": -3.1, "d24": 0.3, "d25": -0.5, "d26": 25.1, "d31": -0.7, "d32": -14.7, "d33": -4.1, "d34": 0.0, "d35": -8.7, "d36": -20.8}}, "ground_state": {"method": "r²SCAN+rVV10", "program": "dft", "energy_above_hull_meV_per_atom": 82, "magnetic_order": "none"}, "notes_on_the_results": {"notes": ["Elastic constants, with the atoms free and no field: C₁₁ = 90.7, C₁₂ = 8.3, C₁₃ = 18.3, C₂₂ = 52.9, C₂₃ = 16.5, C₃₃ = 55.0, C₄₄ = 29.3, C₅₅ = 20.7 and C₆₆ = 16.4 GPa, among others.", "The longitudinal e is largest in size along (x, y, z) = (−0.26, −0.86, 0.44), at −1.43 C/m². Of that, +0.18 comes from the electrons with the atoms held, and −1.61 from the atoms' shifts.", "A plate's most nearly longitudinal thickness vibration has a coupling k² of up to 17.4%, with the plate's normal along (x, y, z) = (0.23, 0.96, −0.18). Along it, the static permittivity with the cell held is 15.0, and the stiffness against stretching is 54 GPa. A shear thickness vibration's k² is up to 9.7%, with the normal along (x, y, z) = (0.40, 0.83, 0.39). Its motion is along (x, y, z) = (−0.45, −0.62, 0.64), with an e of 0.51 C/m² in size and a stiffness at zero field of 25.8 GPa. The static permittivity along that normal is 10.7.", "In a film that its substrate holds in the plane, the transverse coefficient e₃₁,f, which is the charge on its faces for a stretch in the plane, is up to 0.69 C/m² in size, with the film's normal along (x, y, z) = (−0.44, −0.44, 0.79). With that normal, e₃₁,f is −0.69 C/m² for a stretch along (x, y, z) = (0.06, 0.86, 0.51), against +0.10 for one across that. Of the −0.69, +0.30 comes from the electrons with the atoms held, and −0.99 from the atoms' shifts. The harvesting figure e₃₁,f²/ε is up to 4.2 GPa, with the normal along (x, y, z) = (−0.50, 0.87, 0.00), where e₃₁,f is 0.68 C/m² in size and the film's relative permittivity is 12.4.", "In size, the largest longitudinal d is 31.6 pC/N, along (x, y, z) = (0.42, 0.89, −0.16). The largest voltage coefficient g of a plate with electrodes on its faces, which is d over the free crystal's permittivity, both along its normal, is 196 mV m/N, along (x, y, z) = (0.40, 0.91, 0.05). The largest shear coefficient of any cut is 37.0 pC/N in size, with the field along (x, y, z) = (−0.58, −0.58, 0.58), and the shear in a plane that contains the field. The hydrostatic coefficient, which is the polarisation that an equal pressure on all sides gives, is 29.7 pC/N in size.", "A run warned that its k-mesh is coarse for the Berry phase, since the states at two neighbouring points overlap by only 0.72. So e and the figures that follow from it may be off, by an amount that we haven't tested.", "The remaining notes are on the crystal's structure and ground state.", "At its size, the gap in r²SCAN+rVV10 is typically 20 to 40% too narrow, by our tests, and can be under half the real one."]}, "run_times": {"this_property": ["r²SCAN+rVV10 finite-difference Γ-point phonons with their ground state (6 atoms, 160 k-points): 82 s on 16 vCPUs (AMD EPYC).", "r²SCAN DFPT permittivity and Born charges with their ground state (6 atoms, 160 k-points, 576-point k-mesh for the density and further k-points of its own for the field's response): 2.2 min on 16 vCPUs (AMD EPYC).", "r²SCAN+rVV10 single point with Berry-phase polarisation, 13 runs (6 atoms, 270 k-points): 9 to 26 s each on 16 vCPUs, summing to 3.5 min.", "Together these used 1.9 vCPU-hours."]}}